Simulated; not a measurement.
{"material": "amorphous LaYO₃ on monolayer WS₂", "family": "amorphous insulators on monolayer channels", "design": {"channel": "WS2", "host": "Y", "guest": "La", "share": 0.5, "nitrogen": 0}, "what": "one periodic stack of amorphous LaYO₃ and monolayer WS₂, with two interfaces", "formula": "La21W12Y21H8O67S24", "method": "A stack is periodic, with one perfect trigonal prismatic sheet of 12 formula units between the two faces of a film of the insulator. The film was melted and quenched alone by the learned potential PET-MAD, with every mass set to 25 u, and four hydrogens on each face, which extra anions balance (two H₂O in an oxide). Restraints kept it within 21 Å, the anions apart, and each hydrogen on an anion near its face. That potential, with D3's dispersion, laid the sheet on the film and set the stack's height. Then r²SCAN+rVV10 relaxed its atoms for up to about eight steps at Γ, and r²SCAN at one other k-point lined up the sheet and the film's middle by the potentials at their atoms. The insulator's edges are medians over 6 cells of the glass alone, which PET-MAD quenched and r²SCAN relaxed. They are from PBE0 with 1/ε∞ of exact exchange, in one snapshot of PET-MAD's zero-point and 300 K vibrations. The sheet is cut from the 2H crystal, as r²SCAN+rVV10 relaxes that. Its edges are the free sheet's in HSE06, each moved as spin–orbit coupling moves r²SCAN's. The code is our DFT code, but for the crystal, the spin–orbit shifts and the glass's ε∞, which are VASP's.", "check_against_measurements": {"summary": "This method failed its check, against 20 barriers for holes by photoemission on MoS₂ and WS₂ of one or more layers. A change of insulator was 1.31 eV off (root mean square), where 0.5 was allowed and predicting no change gives 1.28. The values were 1.0 eV off, and the worst, one each of TiO₂ and ZnO, 2.5 eV. Three changes of channel on silica were 0.95 eV off, against 0.57. Six conduction edges by internal photoemission were from 0.4 eV too low to 1.4 eV too high. These figures are from before hydrogen was tethered to the anions in the melt. The channel's gap, which the barrier for electrons subtracts, is unchecked, as are the density, the permittivity and the bonds.", "properties": {}}, "caveats": ["The barriers rest on the dipoles of the film's faces, which the potential and the assumed amount of hydrogen set, and the standard errors leave that out. The potential feels no long-range field, and nothing keeps a film unpolarised. So a stack's barriers are for the film's middle, between faces whose own can differ by 2 eV. An insulator that is grown on a sheet may meet it quite differently, and its screening of the sheet's gap isn't included.", "A stack has a gap if r²SCAN gives it over 0.3 eV at its one k-point. The others are averaged in, and the mean is unsound if they are the majority.", "By our own rule, a cell is partly crystallised if its cations' strongest Bragg peak is over half a perfect crystal's. Glassy ones have 0.15 to 0.4 of it, and some lie between.", "The hybrid's gaps of these glasses can miss those of real films by about 2 eV either way. Silica's is 9.9 eV against a measured 8.9 (Afanas'ev and Stesmans, 2000).", "The quick quench leaves defects in some films, such as molecules of water, or silicon with under four anions."], "against_photoemission": "This very pair wasn't compared. In the check's Y₂O₃ on monolayer WS₂, the barrier for holes is 1.40 eV below one group's measured value. This design may miss by another amount.", "this_stack": {"electron_barrier_ev": 2.544, "hole_barrier_ev": 0.751, "r2scan_gap_at_one_k_point_ev": 1.475}, "mean_of_all_stacks": {"electron_barrier_ev": 3.255, "hole_barrier_ev": 0.04, "percent_with_a_gap": 100.0}, "partly_crystallised": false, "strongest_bragg_peak_of_the_cations": 0.382, "closest_pair_across_without_hydrogen": {"atoms": "S–O", "angstrom": 2.94}, "hydrogens_on_no_anion": 0, "quench_ps": 14.1, "structure_from_learned_potential": {"lattice_angstrom": [[10.97, 0.0, 0.0], [-5.485, 9.5, 0.0], [0.0, 0.0, 25.482]], "sites_fractional": [["W", 0.1846, 0.6754, 0.0565], ["S", 0.8494, 0.3428, 0.994], ["S", 0.8499, 0.3419, 0.1167], ["W", 0.3506, 0.0099, 0.0559], ["S", 0.0193, 0.6771, 0.996], ["S", 0.0172, 0.6757, 0.1175], ["W", 0.1838, 0.1759, 0.0553], ["S", 0.8516, 0.8396, 0.9952], ["S", 0.8502, 0.8428, 0.1171], ["W", 0.3505, 0.5098, 0.055], ["S", 0.0166, 0.1747, 0.9944], ["S", 0.0147, 0.175, 0.1159], ["W", 0.517, 0.8421, 0.0557], ["S", 0.1827, 0.5086, 0.9944], ["S", 0.1828, 0.5069, 0.1172], ["W", 0.5183, 0.3423, 0.0552], ["S", 0.184, 0.0099, 0.9945], ["S", 0.1841, 0.0109, 0.117], ["W", 0.6832, 0.6746, 0.0559], ["S", 0.3505, 0.3421, 0.9941], ["S", 0.3529, 0.3447, 0.1151], ["W", 0.8493, 0.0076, 0.0553], ["S", 0.5179, 0.6763, 0.9938], ["S", 0.5165, 0.6758, 0.1169], ["W", 0.6831, 0.1754, 0.0553], ["S", 0.35, 0.8428, 0.9951], ["S", 0.351, 0.8428, 0.1174], ["W", 0.8499, 0.5087, 0.056], ["S", 0.5166, 0.1752, 0.9941], ["S", 0.5174, 0.1763, 0.1172], ["W", 0.0183, 0.8433, 0.0564], ["S", 0.6842, 0.5092, 0.9944], ["S", 0.6838, 0.5088, 0.1172], ["W", 0.0158, 0.3419, 0.0553], ["S", 0.6827, 0.008, 0.9938], ["S", 0.6839, 0.0091, 0.1166], ["O", 0.5984, 0.6389, 0.6863], ["La", 0.8783, 0.6499, 0.6032], ["O", 0.2201, 0.1234, 0.3357], ["O", 0.5407, 0.1654, 0.3943], ["O", 0.1936, 0.5885, 0.2854], ["Y", 0.6697, 0.2324, 0.3228], ["O", 0.1414, 0.265, 0.7934], ["O", 0.9875, 0.9562, 0.7998], ["Y", 0.0031, 0.5512, 0.7384], ["La", 0.2144, 0.329, 0.5262], ["O", 0.1248, 0.4868, 0.5308], ["O", 0.1944, 0.2425, 0.2154], ["Y", 0.0069, 0.0382, 0.6357], ["O", 0.9483, 0.1976, 0.5934], ["Y", 0.3483, 0.2171, 0.2644], ["Y", 0.5129, 0.98, 0.6025], ["O", 0.7735, 0.3207, 0.4679], ["O", 0.9909, 0.2965, 0.879], ["O", 0.9984, 0.8429, 0.6649], ["O", 0.5903, 0.1053, 0.6741], ["O", 0.0885, 0.5374, 0.8139], ["O", 0.0953, 0.0788, 0.5517], ["La", 0.1931, 0.5824, 0.6203], ["O", 0.6997, 0.103, 0.84], ["O", 0.9574, 0.0445, 0.2561], ["La", 0.6067, 0.0307, 0.4528], ["O", 0.5756, 0.7224, 0.2879], ["La", 0.9845, 0.5796, 0.3172], ["Y", 0.0383, 0.9086, 0.2983], ["O", 0.4556, 0.8107, 0.3979], ["Y", 0.9364, 0.3362, 0.4081], ["O", 0.4289, 0.3556, 0.7389], ["O", 0.0762, 0.9509, 0.4488], ["O", 0.5488, 0.5104, 0.386], ["O", 0.2139, 0.1426, 0.6676], ["O", 0.6865, 0.8836, 0.7628], ["Y", 0.2095, 0.3064, 0.714], ["La", 0.2614, 0.6749, 0.4718], ["O", 0.3254, 0.6914, 0.8839], ["O", 0.3503, 0.9404, 0.4797], ["O", 0.2307, 0.9781, 0.2439], ["La", 0.5576, 0.6626, 0.59], ["O", 0.8055, 0.8477, 0.5898], ["La", 0.825, 0.7681, 0.7385], ["O", 0.347, 0.348, 0.8683], ["O", 0.1598, 0.8242, 0.3451], ["La", 0.7478, 0.9706, 0.3042], ["Y", 0.617, 0.3794, 0.4366], ["O", 0.8775, 0.8991, 0.3543], ["O", 0.0535, 0.5708, 0.4124], ["O", 0.0407, 0.729, 0.5248], ["Y", 0.8939, 0.3282, 0.539], ["La", 0.8542, 0.2513, 0.6707], ["O", 0.4881, 0.756, 0.5145], ["O", 0.9538, 0.1248, 0.7031], ["O", 0.4505, 0.7745, 0.633], ["O", 0.3073, 0.0186, 0.7818], ["Y", 0.3174, 0.3642, 0.3872], ["O", 0.3013, 0.9419, 0.6018], ["O", 0.0899, 0.2811, 0.3723], ["La", 0.8945, 0.104, 0.7972], ["O", 0.7045, 0.6715, 0.8227], ["Y", 0.5879, 0.4368, 0.6782], ["Y", 0.8329, 0.3592, 0.8454], ["O", 0.997, 0.7184, 0.7846], ["Y", 0.8555, 0.017, 0.5349], ["O", 0.2059, 0.7188, 0.7029], ["La", 0.3638, 0.8041, 0.3156], ["O", 0.7215, 0.5971, 0.4745], ["O", 0.9037, 0.3357, 0.3085], ["O", 0.4127, 0.5879, 0.7992], ["O", 0.8448, 0.3112, 0.7596], ["O", 0.871, 0.5558, 0.8885], ["O", 0.8663, 0.6856, 0.2854], ["O", 0.7784, 0.1134, 0.3804], ["O", 0.8067, 0.546, 0.6981], ["O", 0.7686, 0.9261, 0.459], ["O", 0.6229, 0.3209, 0.8218], ["La", 0.9411, 0.7017, 0.4431], ["O", 0.4357, 0.8647, 0.7952], ["Y", 0.9171, 0.7756, 0.8606], ["La", 0.5803, 0.695, 0.4425], ["O", 0.5649, 0.0131, 0.2912], ["Y", 0.965, 0.0595, 0.4135], ["O", 0.5741, 0.3299, 0.276], ["O", 0.367, 0.2554, 0.4495], ["O", 0.1447, 0.8874, 0.8777], ["O", 0.1066, 0.4315, 0.6891], ["O", 0.7622, 0.454, 0.366], ["O", 0.977, 0.2185, 0.4777], ["Y", 0.523, 0.4535, 0.8157], ["Y", 0.2213, 0.4544, 0.8478], ["La", 0.1237, 0.3542, 0.2806], ["La", 0.4598, 0.7344, 0.7257], ["O", 0.3622, 0.4071, 0.301], ["O", 0.6429, 0.5027, 0.5972], ["Y", 0.2146, 0.7813, 0.8247], ["Y", 0.1923, 0.9514, 0.5322], ["O", 0.6889, 0.0855, 0.5436], ["O", 0.8313, 0.9317, 0.8835], ["La", 0.2333, 0.947, 0.6937], ["La", 0.5606, 0.1152, 0.7761], ["La", 0.5828, 0.8178, 0.8485], ["O", 0.9238, 0.457, 0.6094], ["Y", 0.6352, 0.5386, 0.3088], ["O", 0.3246, 0.5045, 0.4509], ["O", 0.3197, 0.4667, 0.5998], ["La", 0.2956, 0.0331, 0.4037], ["La", 0.2142, 0.1095, 0.8395], ["H", 0.531, 0.6912, 0.2541], ["H", 0.0137, 0.0875, 0.2248], ["H", 0.2237, 0.9564, 0.2069], ["H", 0.2234, 0.2764, 0.1801], ["H", 0.8328, 0.9681, 0.9179], ["H", 0.3074, 0.7037, 0.9199], ["H", 0.9173, 0.5652, 0.9216], ["H", 0.9668, 0.2433, 0.9111]]}, "structure_after_r2scan": {"lattice_angstrom": [[10.97, 0.0, 0.0], [-5.485, 9.5, 0.0], [0.0, 0.0, 25.482]], "sites_fractional": [["W", 0.2174, 0.648, 0.0562], ["S", 0.8812, 0.3144, 0.995], ["S", 0.8846, 0.3147, 0.1181], ["W", 0.3844, 0.9818, 0.0564], ["S", 0.0513, 0.6473, 0.9947], ["S", 0.0509, 0.6484, 0.1179], ["W", 0.2169, 0.1477, 0.0552], ["S", 0.8841, 0.812, 0.994], ["S", 0.8836, 0.8141, 0.1171], ["W", 0.3837, 0.48, 0.0553], ["S", 0.0497, 0.147, 0.9932], ["S", 0.0482, 0.1449, 0.1162], ["W", 0.5502, 0.8137, 0.0565], ["S", 0.2165, 0.4805, 0.994], ["S", 0.2165, 0.4804, 0.1168], ["W", 0.5508, 0.3143, 0.0561], ["S", 0.2181, 0.9809, 0.994], ["S", 0.2165, 0.9812, 0.1165], ["W", 0.7166, 0.6465, 0.0558], ["S", 0.3848, 0.3141, 0.9937], ["S", 0.3842, 0.3129, 0.1169], ["W", 0.8828, 0.9796, 0.055], ["S", 0.5502, 0.6477, 0.9939], ["S", 0.5497, 0.646, 0.1175], ["W", 0.7163, 0.1478, 0.0569], ["S", 0.3849, 0.8159, 0.9953], ["S", 0.3838, 0.8144, 0.1182], ["W", 0.8835, 0.4815, 0.0564], ["S", 0.5508, 0.1478, 0.9945], ["S", 0.55, 0.1481, 0.1184], ["W", 0.0507, 0.8138, 0.0556], ["S", 0.7165, 0.4799, 0.9944], ["S", 0.7168, 0.4812, 0.118], ["W", 0.0493, 0.3132, 0.0555], ["S", 0.7146, 0.9818, 0.9951], ["S", 0.7179, 0.9802, 0.1179], ["O", 0.5831, 0.6385, 0.6855], ["La", 0.8616, 0.6507, 0.6011], ["O", 0.2135, 0.1465, 0.3358], ["O", 0.5342, 0.1849, 0.3941], ["O", 0.1878, 0.6043, 0.2851], ["Y", 0.6635, 0.2487, 0.3233], ["O", 0.1309, 0.2663, 0.7898], ["O", 0.9728, 0.9574, 0.8035], ["Y", 0.9819, 0.5464, 0.738], ["La", 0.1963, 0.3328, 0.5293], ["O", 0.1147, 0.497, 0.5324], ["O", 0.2055, 0.2864, 0.2119], ["Y", 0.9929, 0.037, 0.6344], ["O", 0.945, 0.2098, 0.5918], ["Y", 0.3443, 0.2483, 0.2661], ["Y", 0.4961, 0.9693, 0.5959], ["O", 0.7672, 0.34, 0.4676], ["O", 0.9826, 0.2946, 0.8794], ["O", 0.9891, 0.8424, 0.6618], ["O", 0.5664, 0.0885, 0.6717], ["O", 0.0593, 0.5281, 0.8149], ["O", 0.0757, 0.0795, 0.5502], ["La", 0.1755, 0.5819, 0.6221], ["O", 0.6955, 0.1088, 0.8414], ["O", 0.9567, 0.0778, 0.2562], ["La", 0.5974, 0.0448, 0.4526], ["O", 0.5609, 0.7315, 0.2921], ["La", 0.9825, 0.6009, 0.3176], ["Y", 0.0363, 0.933, 0.2974], ["O", 0.4487, 0.8252, 0.4002], ["Y", 0.928, 0.3528, 0.4086], ["O", 0.4141, 0.3498, 0.7396], ["O", 0.0676, 0.9613, 0.4468], ["O", 0.5431, 0.5275, 0.3883], ["O", 0.2016, 0.1441, 0.6653], ["O", 0.679, 0.8839, 0.7633], ["Y", 0.1982, 0.3106, 0.7099], ["La", 0.2518, 0.6898, 0.4748], ["O", 0.3054, 0.6853, 0.8808], ["O", 0.3416, 0.9557, 0.4787], ["O", 0.22, 0.0176, 0.2401], ["La", 0.5415, 0.6631, 0.5913], ["O", 0.7861, 0.8547, 0.5906], ["La", 0.8138, 0.7669, 0.738], ["O", 0.3307, 0.349, 0.8691], ["O", 0.159, 0.8466, 0.3404], ["La", 0.7356, 0.9787, 0.3037], ["Y", 0.6059, 0.3937, 0.4384], ["O", 0.8729, 0.9182, 0.353], ["O", 0.0505, 0.5892, 0.412], ["O", 0.0311, 0.7368, 0.5229], ["Y", 0.8817, 0.3374, 0.5385], ["La", 0.8327, 0.2469, 0.6678], ["O", 0.487, 0.7914, 0.5194], ["O", 0.9405, 0.1266, 0.7005], ["O", 0.4269, 0.7686, 0.6332], ["O", 0.2937, 0.0146, 0.7774], ["Y", 0.312, 0.3851, 0.3904], ["O", 0.2868, 0.9356, 0.5978], ["O", 0.0841, 0.3003, 0.375], ["La", 0.8827, 0.1071, 0.7929], ["O", 0.6895, 0.6673, 0.8237], ["Y", 0.5713, 0.4362, 0.6775], ["Y", 0.8219, 0.3583, 0.8448], ["O", 0.9729, 0.7123, 0.785], ["Y", 0.8398, 0.0245, 0.5351], ["O", 0.1969, 0.7254, 0.7144], ["La", 0.3596, 0.8177, 0.3173], ["O", 0.7106, 0.6094, 0.4782], ["O", 0.8966, 0.3564, 0.3098], ["O", 0.3986, 0.587, 0.7974], ["O", 0.8213, 0.3041, 0.7574], ["O", 0.8782, 0.5591, 0.8935], ["O", 0.865, 0.7085, 0.285], ["O", 0.771, 0.1291, 0.3785], ["O", 0.7889, 0.5446, 0.6976], ["O", 0.7614, 0.9393, 0.4579], ["O", 0.6105, 0.3219, 0.8251], ["La", 0.927, 0.7111, 0.4425], ["O", 0.4318, 0.8719, 0.796], ["Y", 0.9046, 0.7718, 0.8606], ["La", 0.5716, 0.7097, 0.4456], ["O", 0.5582, 0.0304, 0.2913], ["Y", 0.958, 0.0753, 0.4137], ["O", 0.5686, 0.3524, 0.2781], ["O", 0.3564, 0.2687, 0.4503], ["O", 0.1354, 0.8836, 0.8747], ["O", 0.0869, 0.4332, 0.6907], ["O", 0.7581, 0.4783, 0.3674], ["O", 0.9629, 0.2297, 0.4776], ["Y", 0.5081, 0.4519, 0.8155], ["Y", 0.206, 0.4524, 0.8443], ["La", 0.1113, 0.3662, 0.284], ["La", 0.45, 0.7411, 0.7248], ["O", 0.3543, 0.4338, 0.3037], ["O", 0.6244, 0.5018, 0.5967], ["Y", 0.2036, 0.7827, 0.8163], ["Y", 0.1795, 0.9596, 0.5301], ["O", 0.6834, 0.1039, 0.5437], ["O", 0.8014, 0.9007, 0.8928], ["La", 0.2306, 0.9513, 0.6881], ["La", 0.5504, 0.1176, 0.7763], ["La", 0.5712, 0.8125, 0.8475], ["O", 0.9081, 0.4616, 0.61], ["Y", 0.6407, 0.5617, 0.312], ["O", 0.3237, 0.5232, 0.4562], ["O", 0.3004, 0.4631, 0.6049], ["La", 0.2882, 0.0498, 0.4029], ["La", 0.2035, 0.1092, 0.8341], ["H", 0.4728, 0.6492, 0.2813], ["H", 0.0025, 0.1088, 0.2224], ["H", 0.2168, 0.9961, 0.2033], ["H", 0.2495, 0.3576, 0.1853], ["H", 0.8388, 0.9894, 0.9111], ["H", 0.2836, 0.7055, 0.9152], ["H", 0.9767, 0.5917, 0.8992], ["H", 0.9559, 0.2399, 0.9111]]}, "definitions": "The barrier for holes is the channel's valence edge less the insulator's, and that for electrons is the insulator's conduction edge less the channel's. By our own rule, the glass's valence edge passes over one filled level for every 20 anions, which in oxides usually puts it 0.2 to 0.7 eV under the highest, and with nitrogen can put it further. Its conduction edge passes over up to as many empty levels that are spread over fewer than ten atoms.", "run_times": ["r²SCAN and HSE06 on the channel in our DFT code, 2 runs (3 to 12 atoms): 22 to 28 s each on 16 vCPUs (AMD EPYC, Intel Xeon).", "melt, quench and vibrations of the glass with PET-MAD, 6 runs (95 atoms): 1,310 to 1,797 s each on 4 vCPUs (AMD EPYC).", "r²SCAN relaxation of the glass in our DFT code, 6 runs (95 atoms): 314 to 618 s each on 16 vCPUs (AMD EPYC, Intel Xeon).", "levels of the glass in our DFT code, once with HSE06 and twice with dielectric-dependent PBE0, 6 runs (95 atoms): 247 to 301 s each on 16 vCPUs (AMD EPYC).", "melt and quench of the film with PET-MAD, 16 runs (117 atoms): 1,186 to 2,096 s each on 4 vCPUs (AMD EPYC).", "relaxation of the sheet on the film with PET-MAD and D3, 16 runs (153 atoms): 379 to 645 s each on 4 vCPUs (AMD EPYC).", "r²SCAN+rVV10 relaxation of the stack in our DFT code, 16 runs (153 atoms): 76 to 275 s each on 16 vCPUs (AMD EPYC, Intel Xeon)."]}